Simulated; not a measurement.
{"formula": "C15H13NO7S", "space_group": "P-1", "property": "relaxed structure and formation energy", "method": {"name": "r²SCAN+rVV10", "program": "dft", "known_error": "On molecular and organic crystals with hydrogen in our tests, none with a Hubbard U, it put 14 formation energies 0.1 eV per atom below their measured enthalpies, and made volumes 5% too small, on average. Its competing phases and elements may have used any of our builds. Put on one zero, their energies agreed within 0.13 meV per atom in nine of ten, but about one magnetic run in fifty ended in another state."}, "notes": ["The hull is built from a list of measured and predicted phases of these elements, in the same method. Most of those were relaxed by a learned potential and then loosely by DFT, which in a few left the potential's cell as it was.", "The formation energy leaves out zero-point energy, which matters with so much hydrogen.", "The cohesive energy is relative to free atoms, and not to free molecules.", "An organic compound can lie far above the hull and still keep, since its bonds change only over high barriers.", "The groups are judged by their atoms' distances, and leave out bonds to metals.", "A label such as C1 counts that element's sites, in the structure's order.", "The formation energy is relative to graphite, H₂ molecules, O₂ molecules, N₂ molecules and orthorhombic S₈.", "Our list of phases has no other structure of this formula, so none was compared.", "In a crystal of molecules, the gap in r²SCAN+rVV10 was typically 35 to 45% narrower than by G₀W₀ in our tests."], "caution": "Some of these results are doubtful; see the notes after them.", "values": {"formation_energy_eV_per_atom": -0.236, "energy_above_hull_meV_per_atom": 371, "cohesive_energy_eV_per_atom": 4.93, "band_gap_eV": 2.25, "gap_is_direct": false, "least_direct_gap_eV": 2.34, "density_g_per_cm3": 1.62, "volume_Å3_per_atom": 9.71, "magnetic_order": "none", "covalent_groups_of_non_metals_per_formula_unit": {"C15H13NO7S": 1}, "dimensions_of_bonding": 0, "is_polar": false, "nearest_neighbours_Å": {"C–H": 1.08, "C–O": 1.22, "O–N": 1.22, "C–C": 1.38, "O–S": 1.43}, "neighbours": {"C1, C2, C4, C5, C13 and C15": "1 H at 1.08 Å and 2 C at 1.38 to 1.40 Å (C–C–C 119 to 121°)", "C3": "2 C at 1.39 Å (122° apart) and 1 S at 1.74 Å", "C6 and C10": "3 C at 1.39 to 1.49 Å", "C7": "1 H at 1.10 Å, 1 O at 1.22 Å and 1 C at 1.48 Å (O–C–C 122°)", "C8 and C9": "1 O at 1.34 to 1.38 Å and 2 C at 1.39 to 1.40 Å", "C11": "3 H at 1.09 Å and 1 O at 1.44 Å", "C12": "2 C at 1.39 and 1.40 Å and 1 N at 1.46 Å", "C14": "3 H at 1.09 Å and 1 C at 1.49 Å", "H1, H2, H3, H4, H5, H6, H7, H8, H9, H10, H11, H12 and H13": "1 C at 1.08 to 1.10 Å", "O1": "1 C at 1.38 Å and 1 S at 1.65 Å (C–O–S 119°)", "O2": "2 C at 1.34 and 1.44 Å (118° apart)", "O3 and O7": "1 N at 1.22 to 1.23 Å", "O4": "1 C at 1.22 Å", "O5 and O6": "1 S at 1.43 to 1.44 Å", "N": "2 O at 1.22 and 1.23 Å (125° apart) and 1 C at 1.46 Å", "S": "3 O (1 at 1.43, 1 at 1.44 and 1 at 1.65 Å, the nearest two 119° apart) and 1 C at 1.74 Å"}, "lowest_mixture_of_other_formulas": [{"formula": "C", "share_of_atoms": 0.378}, {"formula": "H2O", "space_group": "R-3", "share_of_atoms": 0.324, "formation_energy_eV_per_atom": -1.067, "structure_is_from": "the Materials Project"}, {"formula": "NH4HCO3", "space_group": "Pccn", "share_of_atoms": 0.27, "formation_energy_eV_per_atom": -0.965, "structure_is_from": "the Materials Project"}, {"formula": "S", "share_of_atoms": 0.027}], "energy_above_that_mixture_meV_per_atom": 371}, "structure": {"cell": {"a": 8.338, "b": 9.175, "c": 10.134, "alpha": 83.66, "beta": 83.68, "gamma": 69.27}, "sites": [["C", "2i", 0.0438, 0.1942, 0.0614], ["C", "2i", 0.0463, 0.6216, 0.7669], ["C", "2i", 0.0623, 0.7441, 0.8275], ["C", "2i", 0.0796, 0.4389, 0.1811], ["C", "2i", 0.17, 0.2557, 0.0119], ["C", "2i", 0.1909, 0.3777, 0.0714], ["C", "2i", 0.2082, 0.204, 0.6391], ["C", "2i", 0.2063, 0.9747, 0.5285], ["C", "2i", 0.2448, 0.8814, 0.4205], ["C", "2i", 0.2511, 0.1078, 0.524], ["C", "2i", 0.3303, 0.609, 0.3936], ["C", "2i", 0.3209, 0.9353, 0.3042], ["C", "2i", 0.3384, 0.1502, 0.4089], ["C", "2i", 0.331, 0.4401, 0.0205], ["C", "2i", 0.3729, 0.0647, 0.2992], ["H", "2i", 0.0274, 0.1011, 0.0138], ["H", "2i", 0.0902, 0.5372, 0.2252], ["H", "2i", 0.133, 0.5727, 0.6828], ["H", "2i", 0.1151, 0.1816, 0.7175], ["H", "2i", 0.2539, 0.2081, 0.926], ["H", "2i", 0.3231, 0.5173, 0.4696], ["H", "2i", 0.2994, 0.5602, 0.0458], ["H", "2i", 0.3014, 0.5851, 0.2979], ["H", "2i", 0.3568, 0.4354, 0.9129], ["H", "2i", 0.3759, 0.252, 0.4064], ["H", "2i", 0.4357, 0.0971, 0.2073], ["H", "2i", 0.4584, 0.6173, 0.3853], ["H", "2i", 0.4506, 0.3686, 0.0651], ["O", "2i", 0.1144, 0.9337, 0.6389], ["O", "2i", 0.2035, 0.7519, 0.4382], ["O", "2i", 0.2267, 0.8095, 0.1615], ["O", "2i", 0.2705, 0.3039, 0.6477], ["O", "2i", 0.246, 0.9198, 0.8491], ["O", "2i", 0.3669, 0.7019, 0.7021], ["O", "2i", 0.4481, 0.8776, 0.0946], ["N", "2i", 0.3352, 0.8668, 0.1783], ["S", "2i", 0.2203, 0.8196, 0.7609]], "relaxed_in": "r²SCAN+rVV10", "before_relaxation": {"source": "a measured one from the Crystallography Open Database", "space_group": "P-1", "cell": {"a": 8.188, "b": 9.551, "c": 10.53, "alpha": 86.02, "beta": 87.29, "gamma": 73.59}, "sites": [["C", "2i", 0.0458, 0.183, 0.08], ["C", "2i", 0.056, 0.627, 0.7733], ["C", "2i", 0.066, 0.7533, 0.8243], ["C", "2i", 0.0702, 0.4352, 0.1806], ["C", "2i", 0.1713, 0.2464, 0.0368], ["C", "2i", 0.1854, 0.3732, 0.0873], ["C", "2i", 0.2009, 0.2053, 0.6374], ["C", "2i", 0.2033, 0.9716, 0.5406], ["C", "2i", 0.2329, 0.8798, 0.44], ["C", "2i", 0.2442, 0.1036, 0.533], ["C", "2i", 0.3065, 0.6202, 0.4342], ["C", "2i", 0.3077, 0.9271, 0.3295], ["C", "2i", 0.3249, 0.1421, 0.4219], ["C", "2i", 0.3252, 0.4399, 0.0411], ["C", "2i", 0.3572, 0.0544, 0.3217], ["H", "2i", 0.0366, 0.0987, 0.0453], ["H", "2i", 0.0771, 0.5211, 0.2136], ["H", "2i", 0.1324, 0.5845, 0.7093], ["H", "2i", 0.138, 0.182, 0.704], ["H", "2i", 0.2477, 0.2039, 0.9729], ["H", "2i", 0.2733, 0.5428, 0.4818], ["H", "2i", 0.2901, 0.5427, 0.0541], ["H", "2i", 0.3156, 0.6019, 0.3453], ["H", "2i", 0.3482, 0.4254, 0.952], ["H", "2i", 0.3569, 0.2284, 0.4161], ["H", "2i", 0.4123, 0.0801, 0.2483], ["H", "2i", 0.4146, 0.6246, 0.4625], ["H", "2i", 0.4263, 0.394, 0.0876], ["O", "2i", 0.1156, 0.9335, 0.6484], ["O", "2i", 0.1805, 0.7571, 0.4538], ["O", "2i", 0.2098, 0.8011, 0.1849], ["O", "2i", 0.2413, 0.3163, 0.6342], ["O", "2i", 0.2493, 0.9321, 0.8514], ["O", "2i", 0.364, 0.7309, 0.712], ["O", "2i", 0.4531, 0.8391, 0.1473], ["N", "2i", 0.3259, 0.8475, 0.2128], ["S", "2i", 0.2216, 0.8347, 0.7649]]}}, "measured": ["Measured at 298 K: a = 8.188 Å, b = 9.551 Å, c = 10.530 Å, α = 86.02°, β = 87.29° and γ = 73.59° (Ramachandran et al., Acta Crystallographica E, 2008; COD 2219523). The relaxed volume is 8.8% smaller. In the measured cell, the relaxed fractional coordinates put the farthest atom 0.87 Å from its measured place."], "notes_on_the_results": {"notes": ["DFT reaches this structure both by itself and after a learned potential has taken the relaxation's first steps. No distortion of lower symmetry was looked for, except any that an order of spins or orbitals brings, so the crystal may be unstable against one.", "The crystal's relaxation moved far from the starting structure.", "Its volume ends 9% smaller than in the measured structure from which it began. The calculation leaves out thermal and zero-point expansion.", "The strongest bonds, judged by their lengths, form separate C₁₅H₁₃O₇NS groups, and the shortest contact between those is H–H at 2.11 Å. Between atoms other than H it is C–O at 2.96 Å.", "No moments survive from a start with parallel spins.", "The band gap is indirect, from the zone-boundary point k = (0, 0.5, 0) to the zone-boundary point k = (0.5, 0.5, 0). The least direct gap lies at a point near k = (0.22, 0.56, −0.09). Here k is in the reciprocal axes of the conventional cell."]}, "run_times": {"relaxation_and_ground_state": ["The learned potential PET-MAD, first guess at the structure, which DFT may not use (74 atoms): 45 s on 4 vCPUs (AMD EPYC).", "r²SCAN+rVV10 single point, 2 runs (74 atoms, 18 k-points, spin-polarised): 17 to 18 s each on 16 vCPUs (AMD EPYC).", "r²SCAN+rVV10 relaxation, 5 runs (74 atoms): from 8 s (12 k-points, 2 steps) to 74 s (60 k-points, 2 steps) on 16 vCPUs, summing to 3.5 min.", "r²SCAN+rVV10 single point with band energies, 2 runs (74 atoms, 18 k-points): 19 s (bands at 52 k-points) and 24 s (bands at 69 k-points) on 16 vCPUs (AMD EPYC).", "Together these used 80 vCPU-minutes."]}}